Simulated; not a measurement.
{"formula": "Sr3Zn2", "space_group": "R-3c", "property": "magnetic ground state among collinear orders", "method": {"name": "r²SCAN", "program": "dft", "known_error": "On metals with no moment on V to Ni or in an f shell in our tests, it told rightly whether a magnet has a net moment or is an antiferromagnet in 4 of 7, gave moments to 7 of 18 that have no magnetic order, and made weak magnets' moments several times too large. Its competing phases and elements may have used any of our builds. Put on one zero, their energies agreed within 0.13 meV per atom in nine of ten, but about one magnetic run in fifty ended in another state."}, "caution": "Some of these results are doubtful; see the notes after them.", "values": {"magnetic_order": "ferromagnetic", "kind_of_order_is_decided_in_this_method": true, "net_moment_μB_per_formula_unit": 0.27, "magnetisation_T": 0.017, "spin_polarisation_at_fermi_level_percent": -3, "list_of_orders": [{"order": "parallel spins", "energy_meV_per_magnetic_atom": 0}, {"order": "no moments", "energy_meV_per_magnetic_atom": 19.8}]}, "structure": {"cell": {"a": 7.921, "c": 20.841}, "sites": [["Sr", "18e", 0.3836, 0, 0.25], ["Zn", "12c", 0, 0, 0.1914]], "relaxed_in": "r²SCAN", "starting_structure": "a calculated one from the Alexandria database"}, "ground_state": {"method": "r²SCAN", "program": "dft", "energy_above_hull_meV_per_atom": 56}, "notes_on_the_results": {"notes": ["By their coarse meshes of k-points, the list's energies can be several meV off.", "The polarisation is averaged over about 0.1 eV, and is negative since it favours the minority spin.", "Another structure of this formula, one built by analogy with a form of Sr₃Hg₂, in space group P4/mbm, lies 30 meV per atom below the crystal.", "The moment lies between the atoms. DFT often gives a metal weak moments that the real one lacks, so this one's may not be real.", "This is the lowest state found from seven collinear starts. The list's distances and energies, per Zn, are from rougher runs with fewer k-points, on the structure relaxed from parallel spins. With the two compared states relaxed and with the full k-points, the best other state lies 18.5 meV per Zn higher. Most of the moment lies outside the spheres of the atoms that count as magnetic, so these energies aren't couplings between those atoms' spins."]}}